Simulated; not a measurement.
{"subject": "A step of wet etching: the Zn–O bond of Zn(OH)(H₂O)₂–OZn(OH)(H₂O)₂, attacked in water by HF, with 3 further water molecules", "context": "The cluster is a free molecule that stands for one site of an oxide of In, Ga, Zn or Sn, such as IGZO or ITO, with no lattice to hold it. A metal starts with at most four neighbours here, fewer than it has in many solids, and so may react far more easily than its film. Its levels include its uptake of water, which is taken to be fast, so they aren't like for like with a nonmetal's. It can take up only the case's own few waters, which it shares with any second metal, so it may still have too few. The etchant is met in dilute HF. Clusters and etchants are crossed systematically, so this needn't be a workable etch, and one step's rate isn't a film's etch rate.", "cluster_smiles": "[OH][Zn](<-[OH2])(<-[OH2])[O:2][Zn:1]([OH])(<-[OH2])<-[OH2]", "etchant_smiles": "[FH:3]", "numbered_atoms": "1 is the centre, 2 leaves it, and 3 or an atom like it attacks. Protons on N, O, S and halogens are free to move, so the names are of the starting forms.", "total_charge": 0, "method": {"search": "A learned potential (OrbMol-v2), with a correction for the solvent that we fitted to DFT, searched at random for the complexes, intermediates and saddles, with protons passing directly or by way of the other molecules. It kept only paths on which the named etchant breaks the named bond, though a water may bind the centre too, and which leave the cluster's other bonds whole. So an attack by another of the molecules, on another bond or on a capping group may be faster. It also left out structures with a further bridge to a metal, which can be much lower. Most of that search ran on a quicker network that we taught to copy the potential, which then refined the lowest. A second search tried more of the waters on each metal, and other ways of sharing them and their protons, at the minima and saddles of the likelier paths, and a third did so again at those that then seemed to decide the barrier. DFT converged those that seemed clearly lower, and ωB97M-V chose among them. B3LYP-D4 binds each of a metal's ligands about 10 kJ/mol more weakly than ωB97M-V. That, and its liking for H₃O⁺, were then allowed for in choosing those forms, the paths and the side wells. All structures are closed shells, so no path by way of radicals, or of the solid's own electrons and holes, was searched.", "structures_and_vibrations": "B3LYP-D4 in PySCF, in a C-PCM continuum of water with SMD's radii (but at least 2 Å for metals), then converged the lowest candidates, followed each saddle downhill to both its ends by relaxations in short steps, and gave the vibrations, by differences of its forces. Its basis is def2-SVP on H to F, and def2-TZVP on heavier atoms without the main groups' f functions, with diffuse functions on N, chalcogens and halogens. Every structure, vibration and energy here is from DFT or beyond. ", "energies": "Final energies are single points by PySCF, in the def2-TZVPD basis with density fitting, in SMD's continuum of water at 25 °C, with SMD18's radii for Br and I and at least 2 Å for each metal. Elements past Kr have def2's scalar-relativistic core potentials, and there is no other relativity, no spin–orbit coupling and no counterpoise correction. The second continuum is C-PCM, with 1.2 times the van der Waals radii (1.32 Å for H, and at least 2.4 Å for metals) and no surface tensions. The values in a vacuum are on the same structures. There most ions with two or more negative charges don't bind their last electrons, which only the basis holds in. CCSD(T) is a composite estimate of its basis limit in a vacuum, with ωB97M-V's solvation energy added: Hartree–Fock in quadruple zeta, MP2's correlation extrapolated from triple and quadruple zeta (both by PySCF), and Psi4's DLPNO-CCSD(T) less its local MP2 in triple zeta, with its normal cut-offs, but for a tight one on pairs and looser ones on triples. The bases are jun-cc-pV(n+d)Z for H, B to F and Al to Cl, cc-pwCVnZ for the d block, and aug-cc-pwCVnZ less its highest diffuse shell for the heavier p block, with core potentials from Cu on. The d block's outer cores and the heavier p block's d shells are correlated, and other cores are frozen. On 14 small reactions of ours, the local approximation was 0.014 eV (0.6% of their mean size) from canonical CCSD(T) on average, and at most 0.04 eV (3%), and bound every complex a little too weakly.", "charges_and_bond_orders": "Charges, Wiberg's bond orders (both in intrinsic atomic orbitals) and frontier levels are ωB97M-V's in SMD. Atoms are numbered by their lines in that point's own structure, and angles are in degrees.", "free_energies": "A free energy adds to each method's energy the zero-point and thermal terms of a rigid rotor and harmonic oscillator, with Grimme's free-rotor entropy for soft modes, at 1 mol/L. Each state is the lowest arrangement that was found for it, with no symmetry number or entropy of conformers, so values are for one bond. Changes of conformer and of hydrogen bonds, the moves of protons away from an intermediate's centre or within the reactants' and products' complexes, and a metal's uptake of water are all taken to be fast.", "barriers_and_rates": "The barrier is the largest rise in free energy along the path, from the separate reactants, their complex, or any intermediate that is reached before that rise's top. B3LYP-D4, with estimated thermal terms, judges which minima off the path are so reached. But where such a minimum seemed deep enough to raise the barrier, and its way in lay within about 30 kJ/mol of that top, ωB97M-V at 25 °C settles it for all methods. Every method's barrier is along the path that is lowest by ωB97M-V, which needn't be its own lowest. Rates are Eyring's, with no tunnelling or recrossing. The continuum is that of pure water at 25 °C at every temperature, which is a rough stand-in for a hot or concentrated bath, and its own entropy is counted in the energy. Bringing molecules together costs a gas's entropy here, so a barrier from the separate reactants probably grows too fast with temperature, by roughly 15 kJ/mol in 100 K, and these rates give no reliable activation energy."}, "known_errors": "These calculations missed their check against measurements, in every method. On 31 measured rates of molecules in water, ωB97M-V's barriers are 13 kJ/mol (17%) off on average, which is over a hundredfold in rate. It orders 49 of 53 clearly different pairs of molecules' rates rightly, but its differences are about as far off as the measured ones are large. Against 19 etch rates of Si, Ge and their compounds, each taken as one site's barrier, it's 27 kJ/mol (30%) off, and orders only 16 of 21 clear pairs rightly, so it doesn't predict selectivities. Its 22 activation energies are 30 kJ/mol (51%) too low on average. No molecule tested an oxidation, fluoride's attack on Si, or any bond of Si or Ge but Si–O, and nothing tested HfO₂, ZrO₂, a low-k film or any III–V compound but AlN. For metals, ωB97M-V's barriers are 15 kJ/mol (29%) too low on average for eight exchanges on dissolved Al and Ga. Against nine etch rates of metals' oxides they are 44 (54%) too low, and order only 8 of 14 clear pairs rightly. In our own tests, three new searches in place of the one, with an earlier and less thorough way of following them up, moved 102 barriers by 4 kJ/mol (6%) on average, 13 of them by over 10, and by at most 26. Converging and vibrating the structures again in a triple-zeta basis on every atom moved 21 smaller cases' barriers by 1.2 kJ/mol (1.4%) on average, and by at most 4. The forces leave out the grid's response. Adding it, on a finer grid, moved 34 structures' free energies by 0.3 kJ/mol on average (0.4% of a typical barrier), and by at most 3.", "separate_reactants": {"about": "The zero of every level is the cluster alone at 1 mol/L, and the etchant together with its waters at 1 mol/L, each in the continuum. The cluster's form has OH(Zn) and OH(Zn)(Zn) in place of the named form's O(Zn)(Zn) and OH₂(Zn), since none was found that is clearly lower by ωB97M-V. Its metal has taken up no more water there, so the other levels include any that it then binds.", "cluster": {"centre": "Zn6", "centre's_charge": 1.54, "centre's_neighbours": [{"atoms": "Zn6–O5", "group": "OH(Zn), which leaves", "length_ang": 2.0, "bond_order": 0.16, "charge": -1.17, "hydrogen_bonds_accepted": 0}, {"atoms": "Zn6–O7", "group": "OH", "length_ang": 1.952, "bond_order": 0.21, "charge": -1.08, "hydrogen_bonds_accepted": 1, "angle_from_the_leaving_atom": 105}, {"atoms": "Zn6–O8", "group": "OH₂", "length_ang": 2.078, "bond_order": 0.12, "charge": -0.81, "hydrogen_bonds_accepted": 0, "angle_from_the_leaving_atom": 111}, {"atoms": "Zn6–O9", "group": "OH", "length_ang": 1.949, "bond_order": 0.21, "charge": -1.08, "hydrogen_bonds_accepted": 1, "angle_from_the_leaving_atom": 101}], "highest_filled_eV": -10.229, "lowest_empty_eV": 0.43, "imaginary_modes_counted_as_real_per_cm": ["68i"]}, "etchant_with_its_waters": {"molecules": "HF + 3 H₂O", "highest_filled_eV": -11.694}}, "mechanism": "binding first: the metal takes a new group, beside its waters or in place of one, and the bond breaks afterwards", "lowest_path_found": [{"point": "the reactants' complex", "molecules": "Zn₂H₁₅O₉⁺ + F⁻ + H₂O", "free_energy_at_25_C_kJ_per_mol": {"ωB97M-V": -34.5, "PBE0-D3(BJ)": -23.8, "r²SCAN-D4": -36.6, "LC-ωPBE-D3(BJ)": -24.4, "ωB97M-V in C-PCM": -38.7}, "energy_without_thermal_terms_by_ωB97M-V_kJ_per_mol": -108.8, "centre": "Zn6", "centre's_charge": 1.56, "centre's_neighbours": [{"atoms": "Zn6–O5", "group": "OH(Zn), which leaves", "length_ang": 2.063, "bond_order": 0.15, "charge": -1.09, "hydrogen_bonds_accepted": 1}, {"atoms": "Zn6–O1", "group": "OH₂", "length_ang": 2.147, "bond_order": 0.11, "charge": -0.84, "hydrogen_bonds_accepted": 0, "angle_from_the_leaving_atom": 89}, {"atoms": "Zn6–O7", "group": "OH₂", "length_ang": 2.168, "bond_order": 0.1, "charge": -0.8, "hydrogen_bonds_accepted": 0, "angle_from_the_leaving_atom": 176}, {"atoms": "Zn6–O8", "group": "OH₂", "length_ang": 2.169, "bond_order": 0.11, "charge": -0.84, "hydrogen_bonds_accepted": 0, "angle_from_the_leaving_atom": 89}, {"atoms": "Zn6–O9", "group": "OH₂", "length_ang": 2.161, "bond_order": 0.11, "charge": -0.86, "hydrogen_bonds_accepted": 0, "angle_from_the_leaving_atom": 98}, {"atoms": "Zn6–O11", "group": "OH₂", "length_ang": 2.152, "bond_order": 0.11, "charge": -0.82, "hydrogen_bonds_accepted": 0, "angle_from_the_leaving_atom": 91}]}, {"point": "saddle 1", "what": "Between the two ends of its descents, Zn6–F10 forms.", "unstable_mode_per_cm": "89i", "that_mode_mostly_changes": ["Zn6–F10"], "free_energy_at_25_C_kJ_per_mol": {"ωB97M-V": -24.5, "PBE0-D3(BJ)": -16.6, "r²SCAN-D4": -27.7, "LC-ωPBE-D3(BJ)": -15.8, "ωB97M-V in C-PCM": -28.2}, "energy_without_thermal_terms_by_ωB97M-V_kJ_per_mol": -96.2, "centre": "Zn6", "centre's_charge": 1.56, "centre's_neighbours": [{"atoms": "Zn6–O5", "group": "OH(Zn), which leaves", "length_ang": 1.988, "bond_order": 0.19, "charge": -1.16, "hydrogen_bonds_accepted": 0}, {"atoms": "Zn6–O7", "group": "OH₂", "length_ang": 2.125, "bond_order": 0.12, "charge": -0.85, "hydrogen_bonds_accepted": 0, "angle_from_the_leaving_atom": 98}, {"atoms": "Zn6–O8", "group": "OH₂", "length_ang": 2.087, "bond_order": 0.12, "charge": -0.84, "hydrogen_bonds_accepted": 0, "angle_from_the_leaving_atom": 100}, {"atoms": "Zn6–O9", "group": "OH₂", "length_ang": 2.138, "bond_order": 0.11, "charge": -0.82, "hydrogen_bonds_accepted": 0, "angle_from_the_leaving_atom": 153}, {"atoms": "Zn6–F10", "group": "F", "length_ang": 2.565, "bond_order": 0.04, "charge": -0.7, "hydrogen_bonds_accepted": 3, "angle_from_the_leaving_atom": 88}, {"atoms": "Zn6–O11", "group": "OH₂", "length_ang": 2.165, "bond_order": 0.11, "charge": -0.83, "hydrogen_bonds_accepted": 0, "angle_from_the_leaving_atom": 92}]}, {"point": "intermediate 1", "what": "an intermediate with the bond whole, and a new group other than water on the metal", "molecules": "Zn₂H₉O₆F + 4 H₂O", "free_energy_at_25_C_kJ_per_mol": {"ωB97M-V": -33.0, "PBE0-D3(BJ)": -40.0, "r²SCAN-D4": -37.9, "LC-ωPBE-D3(BJ)": -33.4, "ωB97M-V in C-PCM": -40.4}, "energy_without_thermal_terms_by_ωB97M-V_kJ_per_mol": -110.4, "centre": "Zn6", "centre's_charge": 1.56, "centre's_neighbours": [{"atoms": "Zn6–O5", "group": "OH(Zn), which leaves", "length_ang": 1.999, "bond_order": 0.16, "charge": -1.1, "hydrogen_bonds_accepted": 1}, {"atoms": "Zn6–O7", "group": "OH₂", "length_ang": 2.073, "bond_order": 0.12, "charge": -0.84, "hydrogen_bonds_accepted": 0, "angle_from_the_leaving_atom": 104}, {"atoms": "Zn6–O9", "group": "OH", "length_ang": 1.952, "bond_order": 0.2, "charge": -1.02, "hydrogen_bonds_accepted": 2, "angle_from_the_leaving_atom": 105}, {"atoms": "Zn6–F10", "group": "F", "length_ang": 1.9, "bond_order": 0.19, "charge": -0.88, "hydrogen_bonds_accepted": 0, "angle_from_the_leaving_atom": 114}]}, {"point": "saddle 2", "what": "Between the two ends of its descents, Zn6–O5 breaks.", "unstable_mode_per_cm": "93i", "that_mode_mostly_changes": ["O5–Zn6"], "free_energy_at_25_C_kJ_per_mol": {"ωB97M-V": -2.0, "PBE0-D3(BJ)": 3.9, "r²SCAN-D4": -7.6, "LC-ωPBE-D3(BJ)": 6.7, "ωB97M-V in C-PCM": -13.3}, "energy_without_thermal_terms_by_ωB97M-V_kJ_per_mol": -76.6, "centre": "Zn6", "centre's_charge": 1.57, "centre's_neighbours": [{"atoms": "Zn6–O5", "group": "OH(Zn), which leaves", "length_ang": 2.597, "bond_order": 0.05, "charge": -1.05, "hydrogen_bonds_accepted": 2}, {"atoms": "Zn6–O7", "group": "OH₂", "length_ang": 2.126, "bond_order": 0.12, "charge": -0.83, "hydrogen_bonds_accepted": 0, "angle_from_the_leaving_atom": 80}, {"atoms": "Zn6–O8", "group": "OH₂", "length_ang": 2.103, "bond_order": 0.13, "charge": -0.86, "hydrogen_bonds_accepted": 0, "angle_from_the_leaving_atom": 85}, {"atoms": "Zn6–O9", "group": "OH₂", "length_ang": 2.123, "bond_order": 0.12, "charge": -0.84, "hydrogen_bonds_accepted": 0, "angle_from_the_leaving_atom": 94}, {"atoms": "Zn6–F10", "group": "F", "length_ang": 1.936, "bond_order": 0.16, "charge": -0.89, "hydrogen_bonds_accepted": 0, "angle_from_the_leaving_atom": 164}, {"atoms": "Zn6–O13", "group": "OH₂", "length_ang": 2.186, "bond_order": 0.1, "charge": -0.83, "hydrogen_bonds_accepted": 0, "angle_from_the_leaving_atom": 65}]}, {"point": "the products' complex", "molecules": "ZnH₆O₄ + ZnH₅O₃F + 3 H₂O", "free_energy_at_25_C_kJ_per_mol": {"ωB97M-V": -22.1, "PBE0-D3(BJ)": -30.4, "r²SCAN-D4": -30.4, "LC-ωPBE-D3(BJ)": -25.0, "ωB97M-V in C-PCM": -32.4}, "energy_without_thermal_terms_by_ωB97M-V_kJ_per_mol": -91.3, "centre": "Zn6", "centre's_charge": 1.57, "centre's_neighbours": [{"atoms": "Zn6–O5", "group": "OH(Zn), which leaves", "length_ang": 3.725, "bond_order": 0, "charge": -1.02, "hydrogen_bonds_accepted": 2}, {"atoms": "Zn6–O7", "group": "OH", "length_ang": 1.941, "bond_order": 0.22, "charge": -1.07, "hydrogen_bonds_accepted": 1}, {"atoms": "Zn6–O8", "group": "OH₂", "length_ang": 2.029, "bond_order": 0.15, "charge": -0.88, "hydrogen_bonds_accepted": 0}, {"atoms": "Zn6–O9", "group": "OH₂", "length_ang": 2.059, "bond_order": 0.13, "charge": -0.86, "hydrogen_bonds_accepted": 0}, {"atoms": "Zn6–F10", "group": "F", "length_ang": 1.902, "bond_order": 0.18, "charge": -0.88, "hydrogen_bonds_accepted": 0}]}], "barrier": {"at_25_C_kJ_per_mol": {"ωB97M-V": 32.5, "PBE0-D3(BJ)": 43.9, "r²SCAN-D4": 30.3, "LC-ωPBE-D3(BJ)": 40.1, "ωB97M-V in C-PCM": 27.0}, "range_over_the_methods_kJ_per_mol": 16.9, "that_range_as_percent_of_ωB97M-V's_barrier": 52, "by_ωB97M-V_it_runs": "from the reactants' complex to saddle 2", "its_parts_by_ωB97M-V_kJ_per_mol": {"energy_in_a_vacuum": 20.6, "the_continuum": 11.5, "zero_point_energy": -2.4, "thermal_enthalpy": -3.1, "minus_T_times_entropy": 5.9}, "the_same_rise_by_the_structures'_B3LYP-D4_kJ_per_mol": 26.3}, "rates": [{"celsius": 25, "barrier_by_ωB97M-V_kJ_per_mol": 32.5, "log10_of_the_rate_per_second_with_1_mol_per_L_of_etchant": {"ωB97M-V": 7.1, "PBE0-D3(BJ)": 5.1, "r²SCAN-D4": 7.5, "LC-ωPBE-D3(BJ)": 5.8, "ωB97M-V in C-PCM": 8.1}}, {"celsius": 80, "barrier_by_ωB97M-V_kJ_per_mol": 33.6, "log10_of_the_rate_per_second_with_1_mol_per_L_of_etchant": {"ωB97M-V": 7.9, "PBE0-D3(BJ)": 6.4, "r²SCAN-D4": 8.4, "LC-ωPBE-D3(BJ)": 6.9, "ωB97M-V in C-PCM": 8.9}}], "another_path": {"mechanism": "binding first: the metal takes a new group, beside its waters or in place of one, and the bond breaks afterwards", "points": ["the reactants' complex", "saddle 1", "intermediate 1", {"point": "saddle 3", "what": "Between the two ends of its descents, H16 moves from O8 to O5.", "unstable_mode_per_cm": "268i", "that_mode_mostly_changes": ["O5–H16", "O8–H16"], "free_energy_at_25_C_kJ_per_mol": {"ωB97M-V": -1.0, "PBE0-D3(BJ)": -13.2, "r²SCAN-D4": -16.6, "LC-ωPBE-D3(BJ)": -4.2, "ωB97M-V in C-PCM": -8.0}, "energy_without_thermal_terms_by_ωB97M-V_kJ_per_mol": -67.0, "centre": "Zn6", "centre's_charge": 1.56, "centre's_neighbours": [{"atoms": "Zn6–O5", "group": "OH(Zn), which leaves", "length_ang": 2.016, "bond_order": 0.15, "charge": -1.01, "hydrogen_bonds_accepted": 1}, {"atoms": "Zn6–O7", "group": "OH", "length_ang": 1.911, "bond_order": 0.25, "charge": -1.1, "hydrogen_bonds_accepted": 1, "angle_from_the_leaving_atom": 115}, {"atoms": "Zn6–O9", "group": "OH₂", "length_ang": 2.07, "bond_order": 0.13, "charge": -0.86, "hydrogen_bonds_accepted": 0, "angle_from_the_leaving_atom": 96}, {"atoms": "Zn6–F10", "group": "F", "length_ang": 1.942, "bond_order": 0.15, "charge": -0.8, "hydrogen_bonds_accepted": 1, "angle_from_the_leaving_atom": 103}], "other_changing_bonds": [{"atoms": "O5–H16", "length_ang": 1.293, "bond_order": 0.35}, {"atoms": "O8–H16", "length_ang": 1.14, "bond_order": 0.49}]}, {"point": "intermediate 2", "what": "an intermediate with the bond whole, and a new group other than water on the metal", "molecules": "Zn₂H₉O₆F + 4 H₂O", "free_energy_at_25_C_kJ_per_mol": {"ωB97M-V": -7.9, "PBE0-D3(BJ)": -16.0, "r²SCAN-D4": -15.6, "LC-ωPBE-D3(BJ)": -7.3, "ωB97M-V in C-PCM": -13.1}, "energy_without_thermal_terms_by_ωB97M-V_kJ_per_mol": -78.0, "centre": "Zn6", "centre's_charge": 1.56, "centre's_neighbours": [{"atoms": "Zn6–O5", "group": "OH₂(Zn), which leaves", "length_ang": 2.076, "bond_order": 0.12, "charge": -0.89, "hydrogen_bonds_accepted": 0}, {"atoms": "Zn6–O7", "group": "OH", "length_ang": 1.9, "bond_order": 0.26, "charge": -1.1, "hydrogen_bonds_accepted": 1, "angle_from_the_leaving_atom": 112}, {"atoms": "Zn6–O9", "group": "OH₂", "length_ang": 2.051, "bond_order": 0.14, "charge": -0.86, "hydrogen_bonds_accepted": 0, "angle_from_the_leaving_atom": 95}, {"atoms": "Zn6–F10", "group": "F", "length_ang": 1.93, "bond_order": 0.16, "charge": -0.79, "hydrogen_bonds_accepted": 1, "angle_from_the_leaving_atom": 101}]}, {"point": "saddle 4", "what": "Between the two ends of its descents, Zn6–O5 breaks.", "unstable_mode_per_cm": "58i", "that_mode_mostly_changes": ["O5–Zn6"], "free_energy_at_25_C_kJ_per_mol": {"ωB97M-V": -10.3, "PBE0-D3(BJ)": -5.3, "r²SCAN-D4": -16.2, "LC-ωPBE-D3(BJ)": -3.3, "ωB97M-V in C-PCM": -14.5}, "energy_without_thermal_terms_by_ωB97M-V_kJ_per_mol": -69.8, "note": "By ωB97M-V, with the thermal terms, it lies under a neighbouring minimum, and so is no barrier from that side.", "centre": "Zn6", "centre's_charge": 1.56, "centre's_neighbours": [{"atoms": "Zn6–O5", "group": "OH₂(Zn), which leaves", "length_ang": 2.988, "bond_order": 0, "charge": -0.84, "hydrogen_bonds_accepted": 0}, {"atoms": "Zn6–O7", "group": "OH", "length_ang": 1.975, "bond_order": 0.21, "charge": -1.04, "hydrogen_bonds_accepted": 1, "angle_from_the_leaving_atom": 82}, {"atoms": "Zn6–O8", "group": "OH₂", "length_ang": 2.097, "bond_order": 0.13, "charge": -0.83, "hydrogen_bonds_accepted": 0, "angle_from_the_leaving_atom": 76}, {"atoms": "Zn6–O9", "group": "OH₂", "length_ang": 2.138, "bond_order": 0.11, "charge": -0.85, "hydrogen_bonds_accepted": 0, "angle_from_the_leaving_atom": 89}, {"atoms": "Zn6–F10", "group": "F", "length_ang": 2.014, "bond_order": 0.13, "charge": -0.8, "hydrogen_bonds_accepted": 1, "angle_from_the_leaving_atom": 86}, {"atoms": "Zn6–O12", "group": "OH₂", "length_ang": 2.142, "bond_order": 0.1, "charge": -0.81, "hydrogen_bonds_accepted": 0, "angle_from_the_leaving_atom": 173}], "other_imaginary_modes_counted_as_real_per_cm": ["18i"]}, "the products' complex"], "barrier_at_25_C_kJ_per_mol": {"ωB97M-V": 33.5, "PBE0-D3(BJ)": 34.7, "r²SCAN-D4": 22.3, "LC-ωPBE-D3(BJ)": 30.2, "ωB97M-V in C-PCM": 32.4}}, "net_reaction": {"about": "That bond's reaction with the neutral reagent, between separate molecules in the continuum with no explicit water, each at 1 mol/L but for water, which is pure. The form of [OH][Zn](<-[OH2])(<-[OH2])[O][Zn]([OH])(<-[OH2])<-[OH2] that is used has OH(Zn) and OH(Zn)(Zn) in place of the named form's O(Zn)(Zn) and OH₂(Zn), since none was found that is clearly lower by ωB97M-V. Against eight measured equilibria, ωB97M-V's net reactions are 28 kJ/mol (109%) too favourable for the four in which HF replaces a borate's OH, and 6 (47%) off on average for the rest. Against the NBS tables (Wagman et al., J. Phys. Chem. Ref. Data 11, Suppl. 2, 1982), ωB97M-V in SMD hydrates a lone HF 14 kJ/mol (43%) too weakly, and a water 4 kJ/mol (16%) too strongly, which by itself makes the side with HF too high.", "smiles": "F + [OH][Zn](<-[OH2])(<-[OH2])[O][Zn]([OH])(<-[OH2])<-[OH2] >> [OH][Zn](<-[OH2])(<-[OH2])[F] + [OH][Zn]([OH])(<-[OH2])<-[OH2]", "free_energy_at_25_C_kJ_per_mol": {"ωB97M-V": -2.6, "PBE0-D3(BJ)": 7.8, "r²SCAN-D4": 8.8, "LC-ωPBE-D3(BJ)": 1.1, "CCSD(T)": -6.8, "ωB97M-V in C-PCM": 21.1}, "energy_without_thermal_terms_by_ωB97M-V_kJ_per_mol": 31.6}, "other_saddles_or_held_points": {"about": "These are the structures' own B3LYP-D4 energies, with no thermal terms, above the reactants' complex. None is on the paths above.", "list": [{"between": ["the reactants' complex", "an intermediate with the bond broken, and no new group other than water on the metal"], "is_a_saddle": true, "energy_kJ_per_mol": 45.7, "changing_bonds_ang": ["O–Zn 3.22"]}, {"between": ["the reactants' complex", "the products' complex"], "is_a_saddle": true, "energy_kJ_per_mol": 48.0, "changing_bonds_ang": ["O–Zn 2.33", "Zn–F 2.44"]}, {"between": ["the products' complex", "an intermediate with the bond broken, and no new group other than water on the metal"], "is_a_saddle": false, "energy_kJ_per_mol": 51.5, "changing_bonds_ang": ["Zn–F 3.39"]}]}, "starts_in_the_search": 10356, "series": ["Zn(OH)(H₂O)₂ bound to a metal through O, in which what changes is the group that leaves", "Zn(OH)(H₂O)₂–OZn(OH)(H₂O)₂ with each etchant"], "structures_ang": {"the separate cluster": ["O -0.605 -3.624 -0.699", "Zn -0.295 -1.828 -0.171", "O -1.988 -0.972 0.653", "O 0.930 -1.546 1.468", "O 0.403 -0.329 -1.268", "Zn 0.330 1.320 -0.140", "O -1.556 1.515 0.321", "O 0.944 2.981 -1.228", "O 1.636 0.887 1.240", "H 0.027 -3.891 -1.382", "H -2.810 -1.234 0.212", "H -1.909 0.059 0.555", "H 1.707 -2.126 1.479", "H 1.834 2.918 -1.614", "H -1.686 2.044 1.121", "H -0.098 -0.233 -2.091", "H 0.359 3.230 -1.963", "H 1.492 1.397 2.049", "H 1.285 -0.569 1.457"], "the reactants' complex": ["O 1.911 -1.762 -0.084", "Zn -0.716 1.434 -1.618", "O 1.109 1.421 -2.662", "O -0.502 2.460 0.047", "O -0.596 -0.424 -0.893", "Zn 0.353 -0.681 0.921", "O 1.292 -1.100 2.830", "O -1.109 0.651 1.813", "O 1.608 1.076 0.839", "F 2.900 0.267 -1.293", "O -0.841 -2.417 1.360", "O -2.901 -1.524 -0.157", "O -2.115 1.950 -2.826", "H 2.574 -2.130 0.521", "H 1.854 0.970 -2.143", "H 1.439 2.300 -2.905", "H -2.004 0.306 1.677", "H -1.033 1.458 1.209", "H 1.747 -0.318 3.182", "H -0.750 3.393 0.012", "H -0.207 -1.021 -1.548", "H 0.974 1.794 0.561", "H 2.193 0.914 0.055", "H 0.677 -1.372 3.530", "H -1.047 -2.530 2.301", "H -1.711 -2.269 0.906", "H -3.251 -2.102 -0.850", "H -2.115 -1.059 -0.566", "H 2.388 -1.055 -0.618", "H -2.122 1.369 -3.600"], "saddle 1": ["O -1.202 3.760 -1.256", "Zn -0.850 1.881 -1.117", "O -1.991 0.482 -1.911", "O 1.089 1.665 -1.918", "O -0.497 0.983 0.619", "Zn 0.172 -0.888 0.629", "O -0.321 -1.395 -1.374", "O -1.528 -1.875 1.332", "O 1.703 -2.360 0.384", "F 2.322 -0.040 -0.483", "O 1.018 -0.648 2.608", "O -3.464 -0.794 -0.126", "O 3.081 0.879 1.822", "H -2.134 3.944 -1.072", "H -0.990 -0.710 -1.722", "H -2.336 0.667 -2.795", "H 1.106 1.368 -2.840", "H 1.601 0.975 -1.389", "H 0.456 -1.318 -1.948", "H -1.523 -2.831 1.170", "H -2.309 -1.511 0.812", "H 2.131 -2.600 1.221", "H 3.972 0.557 2.024", "H 1.819 -0.068 2.486", "H 2.284 -1.671 -0.028", "H 0.419 -0.149 3.185", "H -2.973 -0.261 -0.823", "H -3.967 -0.145 0.389", "H 0.021 1.528 1.227", "H 2.889 0.573 0.892"], "intermediate 1": ["O -0.270 2.875 -1.372", "Zn -0.038 1.559 0.179", "O 0.225 2.312 1.918", "O -1.803 0.521 0.172", "O 1.218 0.224 -0.594", "Zn 0.391 -1.372 -1.470", "O 0.049 -2.678 0.102", "O 2.679 -0.798 1.457", "O -1.381 -0.781 -2.036", "F 1.565 -2.284 -2.653", "O -1.194 1.466 -3.377", "O 0.716 0.050 3.248", "O -1.200 -1.349 2.052", "H -0.880 3.608 -1.194", "H 0.994 2.901 1.937", "H 2.705 -1.759 1.333", "H -1.751 -0.154 0.894", "H -1.802 -0.017 -0.687", "H 0.853 -3.083 0.463", "H 2.164 -0.452 0.681", "H -1.782 -1.803 2.679", "H -1.960 -1.487 -2.357", "H 0.549 0.942 2.822", "H 1.858 0.650 -1.183", "H -0.540 1.356 -4.084", "H -0.629 2.393 -2.185", "H -1.280 0.560 -2.942", "H 1.473 -0.308 2.729", "H -0.411 -2.240 0.875", "H -0.515 -0.853 2.594"], "saddle 2": ["O -2.457 0.425 -1.297", "Zn -0.622 -0.185 -1.526", "O -0.617 -1.833 -2.806", "O 0.686 1.216 -1.903", "O 0.035 -0.962 0.187", "Zn -0.280 1.066 1.779", "O 1.830 0.828 1.892", "O -2.299 0.976 1.198", "O 0.019 2.511 0.254", "F -0.446 2.200 3.339", "O -0.536 -3.455 -0.671", "O 2.875 0.618 -0.561", "O -0.573 -0.895 2.699", "H 2.229 1.586 2.347", "H 0.159 -1.884 -3.388", "H -0.547 -2.609 -2.183", "H 0.289 2.111 -0.639", "H 0.622 1.649 -2.765", "H -3.091 -0.287 -1.464", "H -2.429 0.735 0.203", "H -2.781 0.302 1.701", "H 1.002 -0.996 0.149", "H -0.799 3.002 0.080", "H 2.268 0.792 0.992", "H 0.231 -4.036 -0.555", "H -0.348 -1.246 1.789", "H 2.116 0.883 -1.163", "H 3.592 1.242 -0.751", "H -0.295 -2.602 -0.210", "H 0.166 -1.149 3.273"], "the products' complex": ["O -1.677 0.019 -0.816", "Zn 0.338 -0.266 -0.977", "O 0.528 -1.557 -2.546", "O 1.234 1.442 -1.194", "O 0.705 -1.224 0.683", "Zn -0.610 2.009 1.984", "O -2.161 0.962 1.467", "O 1.015 0.822 2.244", "O -0.093 3.067 0.294", "F -0.716 3.248 3.422", "O -1.005 -3.602 -1.924", "O 3.064 1.760 0.721", "O -1.222 -3.047 0.725", "H -2.033 0.652 -1.458", "H -0.046 -2.370 -2.386", "H 0.263 -1.196 -3.407", "H 0.408 2.472 -0.372", "H 1.393 1.702 -2.112", "H -1.914 0.399 0.134", "H 0.891 -0.032 1.700", "H 1.815 1.239 1.828", "H 1.546 -1.703 0.642", "H -0.861 3.422 -0.179", "H -2.339 0.246 2.093", "H -1.123 -3.462 -0.945", "H -0.574 -4.466 -2.010", "H 2.467 1.682 -0.076", "H 3.261 2.705 0.801", "H -0.505 -2.344 0.771", "H -2.050 -2.575 0.896"], "saddle 3": ["O -1.305 3.165 -0.572", "Zn -1.267 1.473 0.324", "O -0.750 0.787 2.061", "O -3.128 0.619 -0.093", "O -0.101 0.215 -0.841", "Zn -0.608 -1.722 -0.608", "O 0.616 -2.963 -1.390", "O 2.222 0.327 -0.130", "O -0.559 -1.720 1.462", "F -2.523 -1.722 -0.935", "O -0.486 2.063 -2.884", "O 1.854 1.072 2.352", "O 2.913 -2.178 -0.411", "H -0.808 2.584 -2.092", "H -1.335 1.048 2.786", "H 1.140 0.306 -0.489", "H -2.993 -0.307 -0.459", "H -3.630 1.106 -0.766", "H 2.163 0.436 3.015", "H 2.545 -0.634 -0.183", "H 2.046 -2.566 -0.767", "H -0.642 -0.761 1.805", "H 0.851 0.983 2.338", "H -0.186 0.603 -1.741", "H -1.253 1.990 -3.471", "H -0.664 3.788 -0.200", "H 0.274 -2.065 1.818", "H 2.174 0.582 0.848", "H 0.367 -3.881 -1.211", "H 3.073 -2.628 0.432"], "intermediate 2": ["O -1.290 3.172 -0.584", "Zn -1.310 1.537 0.392", "O -0.760 0.772 2.066", "O -3.121 0.659 -0.104", "O -0.105 0.232 -0.853", "Zn -0.616 -1.765 -0.612", "O 0.620 -2.921 -1.477", "O 2.338 0.366 -0.125", "O -0.514 -1.716 1.436", "F -2.518 -1.684 -0.932", "O -0.525 1.943 -2.835", "O 1.852 1.139 2.451", "O 2.936 -2.291 -0.367", "H -0.837 2.535 -2.089", "H -1.347 0.989 2.804", "H 0.890 0.328 -0.592", "H -2.979 -0.270 -0.459", "H -3.607 1.142 -0.791", "H 2.146 0.513 3.130", "H 2.615 -0.586 -0.148", "H 2.070 -2.609 -0.769", "H -0.617 -0.757 1.778", "H 0.862 1.014 2.386", "H -0.215 0.671 -1.745", "H -1.296 1.819 -3.409", "H -0.632 3.795 -0.245", "H 0.333 -2.039 1.782", "H 2.266 0.608 0.833", "H 0.356 -3.849 -1.405", "H 3.005 -2.747 0.485"], "saddle 4": ["O -1.342 0.207 -2.458", "Zn 0.447 -0.728 -2.265", "O 0.629 -2.025 -3.658", "O 1.771 0.595 -1.705", "O 0.178 -1.494 -0.357", "Zn -0.759 0.908 1.154", "O -2.174 0.866 -0.223", "O 1.026 0.353 2.105", "O 0.482 2.138 -0.077", "F -1.654 -0.392 2.406", "O 2.919 -0.440 0.414", "O -1.210 2.625 2.351", "O -1.957 -2.441 0.886", "H -2.872 0.256 0.054", "H 1.539 -2.350 -3.702", "H 3.803 -0.080 0.580", "H 1.007 1.589 -0.756", "H 2.275 0.998 -2.425", "H -1.741 0.477 -1.496", "H 0.824 -0.410 2.669", "H 1.772 0.061 1.503", "H 0.962 -1.720 0.165", "H -0.074 2.731 -0.605", "H -2.014 -0.331 -2.903", "H 2.601 -0.022 -0.444", "H -1.900 -1.698 1.557", "H -1.673 2.411 3.178", "H -0.429 3.135 2.622", "H -0.609 -1.959 0.046", "H -1.825 -3.260 1.386"]}, "run_times": ["search by a learned potential (OrbMol-v2) plus a model of solvation (30 atoms): 956 s on 32 vCPUs (AMD EPYC).", "convergence of saddles, with the descents to their ends, by B3LYP-D4 in C-PCM water, in PySCF, 12 runs (30 atoms): 543 to 1,547 s each on 16 vCPUs (AMD EPYC, Intel Xeon).", "relaxation of the lowest candidates by B3LYP-D4 in C-PCM water, in PySCF, 7 runs (30 atoms): 173 to 758 s each on 16 vCPUs (AMD EPYC, Intel Xeon).", "search by a learned potential (OrbMol-v2) plus a model of solvation, 8 runs (11 to 30 atoms): 84 to 1,596 s each on 16 vCPUs (AMD EPYC, Intel Xeon).", "vibrations by B3LYP-D4 in C-PCM water, in PySCF, 11 runs (30 atoms): 796 to 1,370 s each on 32 vCPUs (AMD EPYC, Intel Xeon).", "def2-TZVPD single points in PySCF, in four functionals in SMD water, and in ωB97M-V also in C-PCM and a vacuum, 16 runs (30 atoms): 655 to 1,340 s each on 8 vCPUs (AMD EPYC, Intel Xeon).", "relaxation of the lowest candidates by B3LYP-D4 in C-PCM water, in PySCF (19 atoms): 254 s on 8 vCPUs (AMD EPYC).", "vibrations by B3LYP-D4 in C-PCM water, in PySCF (19 atoms): 961 s on 16 vCPUs (AMD EPYC).", "relaxation of the lowest candidates by B3LYP-D4 in C-PCM water, in PySCF, 8 runs (2 to 11 atoms): 12 to 272 s each on 4 vCPUs (AMD EPYC, Intel Xeon).", "vibrations by B3LYP-D4 in C-PCM water, in PySCF, 5 runs (2 to 11 atoms): 7 to 200 s each on 4 vCPUs (AMD EPYC, Intel Xeon).", "def2-TZVPD single points in PySCF, in four functionals in SMD water, and in ωB97M-V also in C-PCM and a vacuum, 6 runs (2 to 19 atoms): 11 to 429 s each on 4 vCPUs (AMD EPYC, Intel Xeon).", "search by a learned potential (OrbMol-v2) plus a model of solvation, 2 runs (2 to 10 atoms): 11 to 288 s each on 4 vCPUs (AMD EPYC)."]}